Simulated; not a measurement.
{"formula": "LaScAu", "space_group": "P4/nmm", "property": "electric field gradients and quadrupole couplings", "method": {"name": "r²SCAN", "program": "dft", "known_error": "These runs use's own PAW data, which differ from the ground state's."}, "notes": ["The gradients are for atoms at rest. Vzz is the tensor's principal value of largest size. A coupling is the size of eQVzz/h, for the isotope's tabulated quadrupole moment Q (Stone, IAEA, INDC(NDS)-0833, 2021).", "Spin–orbit coupling is left out, which can move the gradients at and beside Au. In our tests it moved some heavy elements' by next to nothing, and Bi's in Bi₂Se₃ by over half."], "caution": "Some of these results are doubtful; see the notes after them.", "structure": {"origin_choice": 2, "cell": {"a": 4.737, "c": 7.09}, "sites": [["La", "2c", 0.25, 0.25, 0.3784], ["Sc", "2a", 0.75, 0.25, 0], ["Au", "2c", 0.25, 0.25, 0.7938]], "relaxed_in": "r²SCAN", "starting_structure": "a calculated one from the Open Quantum Materials Database"}, "values": {"sites": {"La": {"Vzz_1e21_V_per_m2": 0.26, "asymmetry": 0.0, "isotope": "139La", "quadrupole_coupling_size_MHz": 1.29, "highest_NQR_line_MHz": 0.277}, "Sc": {"Vzz_1e21_V_per_m2": 1.5, "asymmetry": 0.0, "isotope": "45Sc", "quadrupole_coupling_size_MHz": 8.0, "highest_NQR_line_MHz": 1.71}, "Au": {"Vzz_1e21_V_per_m2": 11.9, "asymmetry": 0.0, "Vzz_axis": "along c (towards a neighbouring La)", "isotope": "197Au", "quadrupole_coupling_size_MHz": 157, "highest_NQR_line_MHz": 78.7}}}, "ground_state": {"method": "r²SCAN", "program": "dft", "energy_above_hull_meV_per_atom": 0, "magnetic_order": "none"}, "notes_on_the_results": {"notes": ["By Löwdin's projections in the DFT code, Au's d orbitals hold 9.50 electrons, and dxy + dx²−y² − (dxz + dyz)/2 − dz² is +0.02, with z along the axis of Vzz. These counts move charge from anions to cations, so they compare only between sites with like neighbours, and to about 0.03 electron. A positive imbalance makes Vzz more positive, but uneven p orbitals, which aren't counted, often outweigh it.", "The gradient at Au is less sure than the known error says. Those of linear gold(I) were 11 to 38% too small, and those of square-planar gold(III) up to 1.9 mm/s off, most of all where the measured one is near zero.", "At La and Sc, a coarser mesh of k-points may change the gradient by up to a quarter, or by 0.04 × 10²¹ V/m² where it is small."]}, "run_times": {"this_property": ["r²SCAN single point with electric field gradients (6 atoms, 2,304 k-points): 79 s on 4 vCPUs (Intel Xeon).", "r²SCAN single point with electric field gradients on a coarser k-mesh as a check (6 atoms, 1,210 k-points): 46 s on 4 vCPUs (Intel Xeon).", "r²SCAN single point (6 atoms, 576 k-points): 25 s on 4 vCPUs (AMD EPYC).", "Together these used 10 vCPU-minutes."]}}